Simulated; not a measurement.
{"formula": "Ca2FeSbO6", "space_group": "P2_1/c", "property": "dielectric response", "method": {"name": "r²SCAN+U (U = 2.5 eV on Fe) finite displacements for the vibrations and the Born charges, by forces and Berry phases, and HSE06 perturbation theory for the electronic permittivity, at 0 K, in its magnetic order and averaged over that order's domains", "program": "dft", "known_error": "In our tests of this method on magnetic insulators in which HSE06 gave a value, most of them with a U, the electronic permittivity was typically 5% from the measured one (12 crystals, whose mean errors reached 10%), and the static one typically 7% (15, many measured at room temperature, whose mean errors reached 21%)."}, "notes": ["The indices and the reflectance, at normal incidence, hold well below the gap and above the vibrations, and the polarisability is by Clausius and Mossotti's relation. A single permittivity is a mean over directions, and the single index and the reflectance follow from the mean electronic permittivity. The principal indices are listed lowest first, and the birefringence is their spread.", "Tensors have x along a and y in the plane of a and b, and a Born tensor is that of the atom at its site's listed position, with a row for each direction of the field. An element's sites are numbered in the structure's order.", "The listed frequencies are harmonic, at Γ and transverse, with each degenerate set given once. Stability away from Γ wasn't calculated.", "The values leave out spin–orbit coupling.", "The remaining notes are on the crystal's structure and ground state.", "In our tests on oxides, the gap in r²SCAN with a U missed measured ones by 0.5 eV on average, and was about as often too wide as too narrow.", "r²SCAN+U can choose the wrong magnetic order, or give one to a crystal that really has none."], "caution": "Some of these results are doubtful; see the notes after them.", "structure": {"cell": {"a": 5.429, "b": 5.559, "c": 9.442, "beta": 124.93}, "sites": [["Ca", "4e", 0.2373, 0.0496, 0.7494], ["Fe", "2a", 0, 0, 0], ["Sb", "2d", 0.5, 0, 0.5], ["O", "4e", 0.1593, 0.2024, 0.4534], ["O", "4e", 0.2522, 0.7082, 0.4518], ["O", "4e", 0.3433, 0.0284, 0.2525]], "relaxed_in": "r²SCAN+U (U = 2.5 eV on Fe)", "starting_structure": "a calculated one from the Materials Project"}, "values": {"static_permittivity": 19.1, "electronic_permittivity": 4.21, "ionic_permittivity": 14.9, "refractive_index": 2.05, "principal_refractive_indices": [2.044, 2.051, 2.062], "birefringence": 0.017, "reflectance_below_the_gap": 0.119, "electronic_polarisability_Å3_per_formula_unit": 14.4, "static_permittivity_tensor": [[17.6, 0, 0.1], [0, 18.2, 0], [0.1, 0, 21.4]], "electronic_permittivity_tensor": [[4.21, 0, 0], [0, 4.25, 0], [0, 0, 4.18]], "born_charges_e": [{"site": "Ca", "mean": 2.43, "tensor": [[2.47, 0.12, 0], [0.18, 2.43, -0.02], [0, -0.02, 2.39]]}, {"site": "Fe", "mean": 4.09, "tensor": [[4.05, 0.31, -0.43], [-0.24, 4.15, 0.06], [0.36, 0.15, 4.08]]}, {"site": "Sb", "mean": 5.2, "tensor": [[5.14, 0.4, 0.6], [-0.35, 5.25, -0.02], [-0.49, -0.18, 5.2]]}, {"site": "O1", "mean": -2.36, "tensor": [[-2.53, 0.72, 0.01], [0.78, -2.71, -0.1], [0.05, -0.09, -1.84]]}, {"site": "O2", "mean": -2.36, "tensor": [[-2.57, -0.76, -0.04], [-0.75, -2.66, -0.06], [0.03, -0.06, -1.83]]}, {"site": "O3", "mean": -2.36, "tensor": [[-1.96, 0.03, -0.06], [0.15, -1.77, -0.01], [-0.03, -0.01, -3.36]]}], "infrared_active_frequencies_cm-1": [114, 129, 154, 159, 175, 179, 184, 210, 221, 228, 240, 250, 252, 272, 284, 287, 302, 313, 323, 339, 358, 367, 376, 388, 429, 433, 496, 595, 599, 604, 613, 617, 624], "permittivity_that_each_adds": [0.2, 1.01, 0.22, 0.06, 0.1, 0.07, 1.88, 1.03, 0.84, 0.01, 0.09, 1.92, 1.74, 1.45, 0.01, 0.19, 0.01, 0.03, 0.58, 0.47, 0.01, 0.58, 0.59, 0.76, 0.01, 0.03, 0.05, 0.01, 0.14, 0.2, 0.02, 0.32, 0.25], "other_optical_frequencies_cm-1": [162, 178, 184, 191, 198, 215, 226, 246, 261, 275, 317, 325, 357, 386, 434, 437, 443, 462, 523, 528, 528, 696, 714, 731], "highest_polar_longitudinal_frequency_cm-1": 742}, "ground_state": {"method": "r²SCAN+U", "program": "dft", "energy_above_hull_meV_per_atom": 0, "magnetic_order": "antiferromagnetic"}, "notes_on_the_results": {"notes": ["Perturbation theory here doesn't take r²SCAN with spin, so the electronic permittivity is HSE06's, on the same structure. The field's k-mesh was a little too coarse. So HSE06's response is corrected by half of the change that PBEsol+U shows from that mesh to a converged one, since HSE06's electronic permittivity changed by about that share in our tests. Uncorrected, the mean electronic permittivity is 4.18.", "Of the 14.9 that the ions add to the mean permittivity, 1.92 comes from the vibration at 250 cm⁻¹ (kinetic energy 58% Fe and 33% O), 1.88 from that at 184 cm⁻¹ (57% Ca, 24% O and 15% Sb) and 1.74 from that at 252 cm⁻¹ (56% Fe, 30% O and 10% Sb). The lowest vibration that adds 0.1 or more is at 114 cm⁻¹ (43% Sb, 28% O and 24% Ca), and adds 0.20. The polar vibrations' mean frequency, weighted by what each adds and taken over inverse squares, is 224 cm⁻¹.", "The lowest optical vibration's kinetic energy is 43% Sb, 28% O and 24% Ca, and the highest one's 100% O.", "The structure's symmetry forbids piezoelectricity.", "For comparison, the crystal was relaxed again and calculated wholly in PBEsol, with a U of 3.5 eV on Fe. Its volume there is 0.4% smaller. That gives a mean electronic permittivity of 5.21 and a static one of 22.1, with the lowest vibration at 106 cm⁻¹. That relaxation, and any run in PBEsol with phonons or Berry phases, count in this record's times, but not in its values."]}, "run_times": {"this_property": ["r²SCAN+U finite-difference Γ-point phonons with their ground state (40 atoms, 32 k-points, spin-polarised): 1.8 h on 16 vCPUs (AMD EPYC).", "r²SCAN+U single point with Berry-phase polarisation, 61 runs (40 atoms, 4×4×4 k-mesh, spin-polarised): 3.4 to 10 min each on 16 vCPUs, summing to 5.6 h.", "HSE06 single point (40 atoms, 12 k-points, spin-polarised): 70 s on 16 vCPUs (AMD EPYC).", "HSE06 DFPT permittivity and Born charges with their ground state (40 atoms, 12 k-points, spin-polarised): 41 min on 32 vCPUs (AMD EPYC).", "PBEsol+U single point, 3 runs (40 atoms, spin-polarised): from 13 s (24 k-points) to 49 s (96 k-points) on 16 vCPUs (AMD EPYC), summing to 98 s.", "PBEsol+U single point with band energies, 4 runs (40 atoms, spin-polarised): from 34 s (90 k-points, bands at 7 k-points) to 2.1 min (96 k-points, bands at 7 k-points) on 16 vCPUs, summing to 5.1 min.", "PBEsol+U DFPT permittivity and Born charges with their ground state, 2 runs (40 atoms, spin-polarised): 5.8 min (12 k-points) and 11 min (32 k-points, 32-point k-mesh for the field's response in a reduced basis) on 16 vCPUs (AMD EPYC).", "PBEsol+U relaxation (40 atoms, 24 k-points, spin-polarised, 5 steps): 27 s on 16 vCPUs (AMD EPYC).", "PBEsol+U DFPT Γ-point phonons, permittivity and Born charges with their ground state (40 atoms, 36 k-points, 4×4×4 k-mesh for the field's response in a reduced basis, spin-polarised): 5.4 h on 16 vCPUs (AMD EPYC).", "Together these used 235 vCPU-hours."]}}